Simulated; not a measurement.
{"formula": "La4Mg7Ge6", "space_group": "C2/m", "property": "phonon-limited electrical resistivity", "method": {"name": "An attempt at harmonic phonons and their coupling to the electrons by linear response in r²SCAN, without spin–orbit coupling, and then at the Boltzmann equation, whose result our own script scales to the converged plasma energy", "program": "dft", "known_error": "In our tests it gave 0.35 to 1.6 times the measured resistivities of 37 compounds, and typically 0.85 times."}, "notes": ["The DFT code relaxed the crystal again in r²SCAN, where its volume is the same. Linear response gave its harmonic phonons and their coupling to the electrons, on a mesh that stands for a supercell 13 Å wide. The electrons' smearing of 0.4 eV, with which the phonons were calculated, can hide a weak charge-density wave. For the sums over the Fermi surface, the phonons and their coupling were interpolated onto a much denser mesh."], "caution": "Some of these results are doubtful; see the notes after them.", "structure": {"cell": {"a": 16.903, "b": 4.467, "c": 12.682, "beta": 122.14}, "sites": [["La", "4i", 0.1304, 0, 0.3408], ["La", "4i", 0.2334, 0, 0.1101], ["Mg", "2a", 0, 0, 0], ["Mg", "4i", 0.1877, 0, 0.6559], ["Mg", "4i", 0.4412, 0, 0.1063], ["Mg", "4i", 0.4615, 0, 0.3627], ["Ge", "4i", 0.1043, 0, 0.8074], ["Ge", "4i", 0.352, 0, 0.4713], ["Ge", "4i", 0.3798, 0, 0.8504]], "relaxed_in": "r²SCAN", "starting_structure": "a measured one from the Crystallography Open Database"}, "values": {"resistivity_300K_microohm_cm": null}, "ground_state": {"method": "r²SCAN", "program": "dft", "energy_above_hull_meV_per_atom": 0, "magnetic_order": "ferromagnetic", "kind_of_order_is_decided_in_this_method": false}, "notes_on_the_results": {"notes": ["No value is given. The ground state has moments, which a run in PBEsol didn't keep, and this calculation is of the crystal without them.", "The run's numbers follow all the same. They may be far off.", "By the Boltzmann equation, phonons give a perfect crystal 178 μΩ cm at 300 K, as the inverse of its mean conductivity. Its principal values are 133 along b, 167 at 25° to a and 296 at 57° to c.", "Carriers, in r²SCAN: a plasma energy of 1.92 eV, 0.55 states per eV per atom at the Fermi level, and a root mean square speed of 0.25 × 10⁶ m/s. The plasma energy is a root mean square over directions. Its principal values are 1.47 at 59° to c, 2.01 at 27° to a and 2.20 along b. The density of states is averaged over much less than 0.1 eV, and a mean over that range differs from it.", "Scattering: λ = 0.63, and λ_tr = 0.64 with each collision counted by how much it turns the current. Half of λ_tr comes from phonons under 14.0 meV. The lifetime, by Drude's formula, is 7.48 fs.", "In μΩ cm, the resistivity is 1207 λ_tr over the square of the plasma energy in eV, times 0.97 for how fully 300 K excites the phonons, and times 0.88 for the rest: the current favours the states that scatter least, and the bands change within kT of the Fermi level. With only the temperature and the phonons' excitation changed, as in Ziman's formula, it rises by 0.355% per K at 300 K, and falls to 31.5 μΩ cm at 77 K, where that formula errs high. Half of the resistivity at 77 K comes from phonons under 12.2 meV.", "The mean free path, weighted by the current, is 2.68 nm. That is so short that a real crystal's resistivity would begin to saturate, below this value. A square wire 8 nm wide along b, the best of three directions at right angles, would have 169 μΩ cm, if its walls scatter every electron diffusely. Wires in other directions may differ: in our two tests on cubic metals, they gave up to 7% more in NiAl, and about twice as much in ReO₃.", "By Drude's formula, the resistivity is scaled from the plasma energy on the Fermi surface's mesh to the converged one. The mean free path isn't scaled, and its change with the mesh isn't given. With an eighth of the points on the mesh for the Fermi surface, the resistivity comes out within 1%, and the wire's differs by under 1%. The full mesh's density of states is within 3% of the converged one. The phonons' own mesh wasn't refined. The phonons were calculated directly at none of the wavevectors that would double the primitive cell, so an instability there could be missed.", "The Fermi level lies on a narrow peak, where the density of states is 55% above its mean over about 0.2 eV either way. The smeared phonons don't feel that peak, and scattering would wash it out, so λ may be too high.", "The remaining notes are on the crystal's structure and ground state.", "The magnetic order is undecided, since a rougher run with opposed spins, which are slight within the atomic spheres, ended near or below parallel spins and wasn't followed up. DFT often gives a metal weak moments that the real one lacks, so this one's may not be real."]}, "run_times": {"this_property": ["r²SCAN single point (17 atoms, 30 k-points): 17 s on 4 vCPUs (Intel Xeon).", "r²SCAN single point (17 atoms, 240 k-points): 19 s on 16 vCPUs (Intel Xeon).", "r²SCAN relaxation (17 atoms, 108 k-points, 5 steps): 10 s on 16 vCPUs (AMD EPYC).", "r²SCAN DFPT electron–phonon coupling with its ground state, Boltzmann resistivity and Eliashberg equations (17 atoms, 135 k-points, 5-point q-mesh, 2,560-point fine k- and q-mesh): 4.5 h on 60 vCPUs (Intel Xeon).", "Together these used 273 vCPU-hours."]}}